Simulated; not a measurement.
{"formula": "Sr3CoTi2O9", "space_group": "P-3m1", "property": "refractive index and optical absorption", "method": {"name": "r²SCAN+U by independent particles, moved to HSE06's gap, without excitons, local fields, phonons or spin–orbit coupling", "program": "dft", "known_error": "We have no test on magnets, and in our tests on 54 other crystals with direct gaps over 1.2 eV, it missed the refractive index measured below the gap by 3% on average."}, "notes": ["In a magnet one shift for all transitions is crude, and those within an ion's own shell, which colour many such crystals, are missing.", "The onsets share the error of HSE06's gap. In our tests on 44 magnetic insulators of 3d metals, HSE06 missed the measured gap, mostly an edge of absorption, by 0.7 eV on average, and was usually too wide.", "The remaining notes are on the crystal's structure and ground state.", "In our tests on oxides, the gap in r²SCAN with a U missed measured ones by 0.5 eV on average, and was about as often too wide as too narrow.", "r²SCAN+U can choose the wrong magnetic order, or give one to a crystal that really has none."], "caution": "Some of these results are doubtful; see the notes after them.", "values": {"refractive_index_at_long_wavelengths": 2.45, "electronic_permittivity": 5.99, "refractive_index_at_589_nm": 2.69, "refractive_index_at_589_nm_by_polarisation": {"across c": 2.7, "along c": 2.69}, "birefringence_at_long_wavelengths": 0.003, "birefringence_at_589_nm": 0.016, "abbe_number": null, "onset_of_direct_absorption_at_1_per_μm_eV": 2.58, "onset_above_band_gap_eV": 0.45, "onset_of_direct_absorption_at_10_per_μm_eV": 2.81, "direct_absorption_at_589_nm_per_μm": 0, "efficiency_of_an_ideal_solar_cell_0.5_μm_thick_by_direct_absorption_percent": 10.3}, "structure": {"cell": {"a": 5.451, "c": 6.68}, "sites": [["Sr", "1a", 0, 0, 0], ["Sr", "2d", "1/3", "2/3", 0.3374], ["Co", "1b", 0, 0, 0.5], ["Ti", "2d", "1/3", "2/3", 0.829], ["O", "3e", 0.5, 0, 0], ["O", "6i", 0.1631, 0.8369, 0.6624]], "relaxed_in": "r²SCAN+U (U = 2.3 eV on Co and 1.4 eV on Ti)", "starting_structure": "a calculated one from the Alexandria database"}, "ground_state": {"method": "r²SCAN+U", "program": "dft", "energy_above_hull_meV_per_atom": 24, "magnetic_order": "antiferromagnetic"}, "notes_on_the_results": {"notes": ["Every transition is moved up by 0.97 eV, which makes the least direct gap 2.29 eV, as in HSE06. The band gap in HSE06 is 2.13 eV, and without phonons nothing is absorbed between the two.", "The transition across r²SCAN+U's least direct gap is forbidden or nearly so: its Kane energy 2|p|²/m is under 0.01 eV. The first transition at that point whose mean Kane energy is 1 eV or more lies 2.77 eV higher.", "Some polarisation reaches 1 per μm at 2.55 eV, and at 2.63 eV all of them do, a spread of 0.08 eV. By axis, it is first reached at 2.57 eV across c and 2.62 eV along c.", "Up to 9 eV, the mean ε₂, smoothed, has peaks of 6.2 at 3.3 eV, 9.1 at 5.5 eV and 2.3 at 7.4 eV.", "The mean index rises by 0.3498 from 656 to 486 nm, for an Abbe number of 4.8, which doesn't count, since the crystal absorbs at or near those wavelengths.", "Sunlight (AM1.5G) offers 12.0 mA/cm² above the band gap of 2.13 eV, of which a film 500 nm thick on a mirror, with no reflection at its front, absorbs 6.2 by direct transitions. With only the radiative loss of a perfect absorber with that gap, a film's efficiency would be 10.3%.", "The order of its spins splits polarisations that the given structure makes alike, so the spread of the onsets is unsure, and the birefringence may owe something to that order."]}, "run_times": {"this_property": ["HSE06 single point with band energies (30 atoms, 24 k-points, bands at 6 k-points, spin-polarised): 3.6 min on 16 vCPUs (AMD EPYC).", "r²SCAN+U single point with independent-particle optics, 2 runs (30 atoms, 128 k-points, spin-polarised): 3.0 min (1 k-point for the optics, 98 empty bands) and 2.7 h (140 empty bands) on 16 vCPUs (AMD EPYC).", "Together these used 45 vCPU-hours."]}}